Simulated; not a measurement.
{"fragment": "RuF", "formula": "RuF", "covered_by": "C*, 4 in the cell, or 3.9 a nm²", "face": "Ru(0001)", "about": "Part of a network of reactions for the thermal atomic layer deposition of Ru on itself. The slab was cut from the crystal at rev-vdW-DF2's lattice (a = 2.711, c = 4.276 Å), and is 6.4 Å thick, with its lowest 50% of atoms held. In rev-vdW-DF2's tests of this slab with Cl, CO and an adatom, a finer k-mesh than the energies' moved an energy of adsorption by up to 0.01 eV (0.5%), a wider cell (where the site was the same) by 0.01 eV (0.6%), and more held layers by 0.07 eV (3.3%), where the percentages are of those energies' mean size.", "method": "Plane-wave PAW DFT in our DFT code. rev-vdW-DF2 made the structures and vibrations, from starts that learned potentials proposed, and r²SCAN+rVV10, optB88-vdW and RPBE are single points on those structures. optB88-vdW is close kin to rev-vdW-DF2, so their agreement shows little. RPBE has no dispersion, so it binds large fragments too weakly, to the slab and to each other. A star marks what is adsorbed. Energies are electronic, with no zero-point energy unless they say so. PET-MAD ran with D3 dispersion. The slab is Ru64, with its lowest 32 atoms held, in a cell of 1.02 nm² by 22.5 Å, with a dipole correction. Its k-mesh is 2×2 shifted for structures and 3×3 shifted for energies, which are extrapolated from a Gaussian smearing of 0.2 eV. Each energy had a search for lower electronic states. rev-vdW-DF2's also tested for a magnet, and the other methods have spin only where it found one. In a bond or a structure the slab's atoms are marked (s) and the layer's (l), and z is from the slab's highest atom under the layer alone. Atoms count as bonded within 1.22 times the sum of their covalent radii plus 0.1 Å, and hollows of different stacking aren't told apart. Wavenumbers are with the slab held still, so by the reduced mass the stretch of a bond to one of its atoms is too low, by up to about half where that atom is much the lighter. The layer is held still too, so the stretch of a heavy atom's bond to one of its light atoms can be several times too low. The layer's copies are spectators, and whatever the equation names is added to them. Every structure has that same count, which stay whole on the slab but are arranged anew, and its energy is taken against the layer alone, as its own search arranged it, which needn't be the lowest way. What is added can squeeze the spectators into the rest of a small cell, which can cost more than on a wide face at this coverage. Only a metal atom that is added, bare or in a complex, may bond to spectators, and not if one of its ligands is their like. Any other bond to one counts as another species, and so as another step. Whether such a layer would form, or last at a process's temperature, isn't tested here.", "the_layer_alone_in_rev-vdW-DF2": {"copies_by_their_bonds": {"C to 3 Ru": 4}}, "known_errors": ["Against 9 binding energies of H, O and small molecules on Ru, Rh and Ir, derived from measurements, the mean absolute error was 0.33 eV (29% of the mean size) in rev-vdW-DF2, 0.49 (43%) in r²SCAN+rVV10, 0.33 (29%) in optB88-vdW and 0.29 (25%) in RPBE. In rev-vdW-DF2, all of them were too strong. RPBE's error is mostly that of NH₃ and two alkanes, which it binds too weakly or not at all. In rev-vdW-DF2, 7 differences between them of over 0.2 eV (0.61 on average) were 25% off, and 100% had the right sign. So rev-vdW-DF2 missed our pass mark (0.2 eV and 25%, with differences under 50% off and 85% right in sign). Trends between faces are barely tested. No measured case had a halogen, a precursor or a large ligand, or was on Mo or a compound.", "In all 26 whole reactions that were checked against tabulated enthalpies (of metal halides, carbonyls and RuO₄), all four methods put the way from the gaseous precursor to the film too far uphill, by a mean 1.6 to 1.9 eV a molecule (47% to 57% of the mean size). Their spread doesn't show this error, and how it's shared among the steps is unknown.", "That check is of clean faces. Among spectators only two values were checked, water's binding among O on Ru and CO's barrier to burning among O on Rh (with 0.44 of a layer, against the measured 0.5), and the mean absolute error was 0.18 eV (20% of the mean size) in rev-vdW-DF2, 0.33 (37%) in r²SCAN+rVV10, 0.18 (21%) in optB88-vdW and 0.27 (30%) in RPBE. These are too few for a pass.", "A lower arrangement may exist. A fragment that is no step's reactant has seldom had such a start.", "Of 161 random states and tops on covered faces, a search twice as long from another seed found one lower by over 0.1 eV for 29 (18%), by 1.12 eV at most, and only a higher one for 25. It found one for 1 of the 2 that had none.", "In 14 random cases with no spin in the narrower cells, VASP's r²SCAN+rVV10 gave the saddles' heights over their two ends within 0.008 eV of this program's on average (1.0% of their mean size), and 0.04 eV at worst."], "search": "The learned potential PET-MAD relaxed 56 starts, and then 32 changes to the lowest. Another learned potential relaxed the lowest again. DFT relaxed 3 of the proposed structures.", "reaction": "Ru(solid) + HF(g) → RuF* + 0.5 H2(g)", "its_energy_eV": {"covered": {"rev-vdW-DF2": 0.4, "r²SCAN+rVV10": 0.43, "optB88-vdW": 0.3, "RPBE": 0.37, "range": "0.13 eV, 35% of their mean size (0.13 eV without RPBE)", "signs": "agree"}, "clean": {"rev-vdW-DF2": 0.25, "r²SCAN+rVV10": 0.18, "optB88-vdW": 0.12, "RPBE": 0.26}}, "rise_from_the_clean_face_eV": {"rev-vdW-DF2": 0.15, "r²SCAN+rVV10": 0.25, "optB88-vdW": 0.18, "RPBE": 0.11, "range": "0.14 eV, 81% of their mean size (0.10 eV without RPBE)", "signs": "agree"}, "in_rev-vdW-DF2": {"bonded": "Ru to 3 Ru; Ru to a spectator's C", "bonded_on_the_clean_face": "Ru to 3 Ru", "bonds_to_the_slab_Å": {"Ru1–Ru(s)": [2.47, 2.62, 2.66]}, "own_bonds_Å": {"Ru1–F2": 1.86}, "bader_charge_e": 0.12, "bader_charges_e": {"Ru1": 0.68, "F2": -0.56}, "work_function_eV": {"the_layer_alone": 5.69, "with_it": 6.02}, "wavenumbers_cm-1": "33 80 138 171 227 629", "to_the_nearest_spectators_Å": ["Ru1–C(l) 1.90", "Ru1–C(l) 4.21", "Ru1–C(l) 4.23"], "structure_Å": "Ru1 0.00 0.00 2.02; F2 0.54 0.41 3.75; Ru(s) -0.03 -1.74 0.01; Ru(s) -1.48 0.71 -0.02; Ru(s) 1.20 0.69 -0.02; C(l) -1.46 -0.91 1.20; C(l) -1.47 3.81 1.01; C(l) 4.00 -0.91 1.01"}, "run_times": ["a search for a fragment's layers with the learned potential PET-MAD (84 atoms): 787 s on 16 vCPUs (AMD EPYC).", "anneals by molecular dynamics, and relaxations with a learned potential, and not DFT (68 atoms): 75 s on one shared H100.", "relaxations with a learned potential, and not DFT, 2 runs (68 to 70 atoms): 1 s each on one shared H100.", "rev-vdW-DF2 relaxation of a slab in our DFT code, 8 runs (68 to 70 atoms): 25 to 707 s each on 16 vCPUs (AMD EPYC, Intel Xeon).", "rev-vdW-DF2 single point on a slab in our DFT code, with a search for lower electronic states, 3 runs (68 to 70 atoms): 25 to 352 s each on 16 vCPUs (AMD EPYC).", "a search for a fragment's poses with the learned potential PET-MAD (66 atoms): 97 s on 16 vCPUs (AMD EPYC).", "a search for a fragment's poses among spectators with the learned potential PET-MAD (70 atoms): 200 s on 16 vCPUs (Intel Xeon).", "r²SCAN+rVV10 single point on a slab in our DFT code, with a search for lower electronic states, 2 runs (68 to 70 atoms): 135 to 162 s each on 16 vCPUs (AMD EPYC).", "optB88-vdW single point on a slab in our DFT code, with a search for lower electronic states, 2 runs (68 to 70 atoms): 33 to 111 s each on 16 vCPUs (AMD EPYC, Intel Xeon).", "RPBE single point on a slab in our DFT code, with a search for lower electronic states, 2 runs (68 to 70 atoms): 31 to 54 s each on 16 vCPUs (AMD EPYC).", "rev-vdW-DF2 force constants of an adsorbate by finite differences in our DFT code (70 atoms): 185 s on 16 vCPUs (AMD EPYC)."]}